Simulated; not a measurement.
{"formula": "Tl2Cu2SnS4", "space_group": "Ibam", "property": "the gap, split-off energies, and Rashba and valley splittings of an insulator", "method": {"name": "a study of the band edges with spin–orbit coupling, starting from the crystal as relaxed in r²SCAN", "program": "dft", "settings": {"functional": "r2SCAN"}, "run_in": "r²SCAN with spin–orbit coupling", "as_run": ["The DFT code calculated the crystal again in r²SCAN with spin–orbit coupling, self-consistently and with no atom moved."], "in_general": "The DFT code finds the band edges self-consistently with spin–orbit coupling, on the ground state's structure. A Rashba or other linear coefficient is half the slope at which the spins' branches part, from where time reversal joins them. In r²SCAN, split-off energies lie typically 5% under the measurements in Carrier and Wei (arXiv:cond-mat/0403409). One giant Rashba splitting matches Sakano's photoemission (arXiv:1205.3005). The gaps are too narrow. The DFT code gives the levels and spins. Our own scripts take their differences and slopes, and take the crystal field out of a split-off energy by Hopfield's model."}, "notes": ["The DFT code calculated the crystal again in r²SCAN with spin–orbit coupling, self-consistently and with no atom moved.", "The crystal has an inversion, which with time reversal keeps every level twofold, so no band's spins are split."], "values": {"band_gap_with_spin–orbit_coupling_in_r²SCAN_in_eV": 0.32, "split-off_energy_of_the_valence_edge_in_r²SCAN_in_eV": null, "spin_splitting_at_the_valence_edge_in_r²SCAN_in_meV": 0, "linear_coefficient_of_the_valence_edge's_spin_splitting_in_r²SCAN_in_eV_Å": 0, "share_of_Rashba's_pattern_in_the_valence_edge's_spins_in_r²SCAN_in_%": 0, "share_of_the_valence_edge's_spins_on_one_axis_in_r²SCAN_in_%": null, "overall_share_of_the_valence_edge's_spins_on_one_axis_in_r²SCAN_in_%": null, "split-off_energy_of_the_conduction_edge_in_r²SCAN_in_eV": null, "spin_splitting_at_the_conduction_edge_in_r²SCAN_in_meV": 0, "linear_coefficient_of_the_conduction_edge's_spin_splitting_in_r²SCAN_in_eV_Å": 0, "share_of_Rashba's_pattern_in_the_conduction_edge's_spins_in_r²SCAN_in_%": 0, "share_of_the_conduction_edge's_spins_on_one_axis_in_r²SCAN_in_%": null, "overall_share_of_the_conduction_edge's_spins_on_one_axis_in_r²SCAN_in_%": null, "valley_splitting_of_the_valence_edge_in_r²SCAN_in_meV": 0}, "structure": {"cell": {"a": 5.29, "b": 11.503, "c": 13.614}, "sites": [["Tl", "8j", 0.2364, 0.3789, 0], ["Cu", "8g", 0, 0.2748, 0.25], ["Sn", "4a", 0, 0, 0.25], ["S", "16k", 0.2328, 0.1308, 0.1448]], "relaxed_in": "r²SCAN", "starting_structure": "a measured one from the Crystallography Open Database"}, "notes_on_the_results": {"notes": ["Band gap with the coupling: 0.32 eV, indirect, from a point near k = (0.35, 0.06, 0) to Γ, against 0.43 eV without it. Here k is in the reciprocal axes of the conventional cell.", "Without the coupling, neither edge is a threefold level that lies clear of the other bands, so no split-off energy is given."]}, "run_times": {"this_calculation": ["r²SCAN+SOC single point with band energies (18 atoms, 45 k-points, with a search for the band edges over many further k-points): 20 s on 16 vCPUs (AMD EPYC)."]}}